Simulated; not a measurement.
{"formula": "Fe4Rh2Pd3", "space_group": "P-3m1", "property": "magnetic moments under pressure", "method": {"name": "r²SCAN, from cells of slightly less and more volume with the shape and atoms relaxed, at 0 K", "program": "dft", "known_error": "In our tests of r²SCAN on three strongly magnetic metals, the net moment's fall with pressure was within 12% of the measured one in two of them, but three times too small in YFe₂, and in 29 crystals whose d ln m/d ln V was 1 or more, another meta-GGA found no magnetic order in half, and typically differed by a factor of two in the rest."}, "notes": ["The remaining notes are on the crystal's structure and ground state.", "r²SCAN puts the magnetic metals Cr, Fe and Co too low in energy beside many of their compounds, so one that has been made can seem unstable, most of all where that element is among its competing phases.", "r²SCAN can give a metal moments that are too large, or that the real one lacks, and can choose the wrong order."], "caution": "The crystal's structure or ground state is in some doubt; see the notes after the results.", "values": {"log_moment_slope_with_log_volume": 0.3, "hydrostatic_bulk_modulus_GPa": 189}, "structure": {"cell": {"a": 4.276, "c": 7.871}, "sites": [["Fe", "2c", 0, 0, 0.3439], ["Fe", "2d", "1/3", "2/3", 0.1068], ["Rh", "2d", "1/3", "2/3", 0.7868], ["Pd", "1a", 0, 0, 0], ["Pd", "2d", "1/3", "2/3", 0.4232]], "relaxed_in": "r²SCAN", "starting_structure": "a calculated one from the Alexandria database"}, "ground_state": {"method": "r²SCAN", "program": "dft", "energy_above_hull_meV_per_atom": 77, "magnetic_order": "ferromagnetic"}, "notes_on_the_results": {"notes": ["With 2% less and more volume (steps of 0.02 in ln V), and the shape and atoms relaxed, in the same magnetic order, the pressure changes by +3.97 and −3.60 GPa, which is a bulk modulus of 189 GPa. Each 1% of volume changes a by 0.32% and c by 0.36%.", "The integral of the spin density's size, which is 1.95 μB per atom, changes by −0.61% when squeezed and by +0.57% when stretched, so d ln m/d ln V is 0.30. The net moment changes by −0.075 and +0.067 μB per formula unit.", "The remaining notes are on the crystal's structure and ground state.", "The crystal's relaxation began in space group C2/m with 9 atoms in the primitive cell, and ended within 0.03 Å of the higher symmetry of space group P-3m1.", "The ground state leaves out spin–orbit coupling, which is strong on Rh, and can change or remove the moments, and with them the order and any gap."]}, "run_times": {"this_property": ["r²SCAN relaxation in a fixed cell, 7 runs (9 atoms, 784 k-points, spin-polarised): from 30 s (2 steps) to 87 s (3 steps) on 16 vCPUs, summing to 7.6 min."]}}